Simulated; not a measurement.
{"material": "A free film of hexagonal (P-3m1) La2O3 with (10-11) faces, 4 layers of cations thick, at its crystal's own lattice, bare", "series": ["A free film of hexagonal (P-3m1) La2O3 with (10-11) faces, at its crystal's own lattice, bare. What changes is the thickness."], "method": "Plane-wave PAW DFT in VASP 6.6.1, with static nuclei and a 600 eV cutoff, on a neutral periodic film of La8O12 with 14 Å of vacuum and a dipole correction. It was cut from the crystal's r²SCAN+rVV10 structure (indexed on a cell of 3.927, 3.927 and 6.079 Å at 90.0°, 90.0° and 120.0°), with a face of 3.927 × 7.237 Å at 74.3°. Energies are on a 3×1 k-mesh that is shifted off Γ. Levels are on a 4×2 one with Γ, which can miss a band's edge, and so are HSE06's energies, as differences from r²SCAN+rVV10's. One-shot HSE06 is HSE06's energy and levels on r²SCAN+rVV10's orbitals, without self-consistency. There is no vibrational energy, substrate or electrode. The learned potential PET-MAD, with an electrostatic term of ours, relaxed 325 arrangements of a face on 2 cuts of the crystal, with the inside held, and then 36 whole films. With its steps, r²SCAN+rVV10 relaxed 1 structure. No larger cell was searched, and no other phase unless the film fell into it. Every atom was free, with no symmetry. The other functionals' values are single points on that structure and on its crystal's. By our own marks, a film keeps its phase if at most a twentieth of its middle layers' bonds break, as few are new, and as vectors they lie within 0.35 Å of the crystal's on average. A bond that moves by over 1.2 Å counts as broken.", "known_errors": ["r²SCAN+rVV10's bare surface energies, as means over Wulff shapes, against 17 measured on oxides, nearly all by calorimetry on powders: 28% off on average (our mark is 25%), and 7 are too large in size; the changes between them are 79% off (mark 50%), and 37 of 49 go the right way. This missed our marks. The measurements disagree too: monoclinic ZrO2 has 3.45 J/m² by its heat of solution (Radha et al., 2009), and 1.93 by that of adsorbing water (Drazin and Castro, 2015).", "r²SCAN+rVV10's shifts of the outer atoms, against 18 from diffraction on TiO2, Al2O3, MgO and ZnO: 64% off on average (our mark is 40%), and 12 are too large in size; 16 of 18 have the right sign. This missed our marks.", "The crystals' ionisation energies in HSE06, one-shot or self-consistent, against 9 from photoemission on oxides and GaN: 7% off on average (our mark is 10%), and 3 are too large in size; the changes between them are 71% off (mark 50%), and 24 of 27 go the right way. This missed our marks.", "A search with twice the effort, from another seed, found a lower form, by over 0.02 J/m², in 0 of 40 bare films that keep their phase. The largest gain was 0.00 J/m², or 0% of their mean surface energy.", "The records give the forms so found, but a film with no such start may have missed as much.", "In PBEsol, Quantum ESPRESSO's energies for each area differ from VASP's by 1.1% on average, in 82 of our bare films.", "On average over the 28 of our bare La2O3 films that had both, one-shot HSE06 differs from self-consistent HSE06 by 0.1% in the energy for each area, +0.13 eV (+2.4%) in the ionisation energy and +0.15 eV (+3.5%) in the gap."], "thickness_at_the_crystal's_density_nm": 1.19, "r²SCAN+rVV10_phase": "Of the 36 bonds that its middle has as cut, it has broken 0, and it has made 0 new. As vectors they lie 0.21 Å from the crystal's. The coordination there is 6.2. So it keeps its phase.", "energies": {"about": "The film's energy over that of its crystal, for the area of its two faces, so it's their mean.", "surface_energy_J_per_m2": {"r²SCAN+rVV10": 1.504, "r²SCAN": 1.308, "PBEsol": 1.203, "LDA": 1.326, "one-shot HSE06": 1.209, "HSE06": 1.21, "spread_as_percent_of_the_main_value": 20}, "the_compound's_usual_phase": "hexagonal (P-3m1)", "the_film's_energy_over_that_phase's_crystal_meV_per_cation": {"r²SCAN+rVV10": 641.8, "r²SCAN": 558.4, "PBEsol": 513.7, "LDA": 566.1, "one-shot HSE06": 516.2, "HSE06": 516.4}}, "r²SCAN+rVV10_stress": {"about": "The film's stress beyond its crystal's, as the mean of its two faces. It's positive where a face would shrink, and x is along the cell's first axis.", "surface_stress_N_per_m": {"xx": -3.55, "yy": 1.02, "xy": 0.01}}, "levels_eV": {"the_top's_vacuum_over_the_bottom's": {"r²SCAN+rVV10": 0.01, "r²SCAN": 0.01, "PBEsol": 0.01, "LDA": 0.01, "HSE06": 0.01}, "about_the_edges": "Against the vacuum beside each face. The film's own edges are its last filled and first empty levels, wherever in the film they lie. The crystal's edges are those of the bulk, placed by the mean potential at the middle layers' cations, so they leave out surface states and confinement.", "the_film's_own_edges": {"r²SCAN+rVV10": {"top": {"ionisation_energy": 2.4, "electron_affinity": 0.83}, "bottom": {"ionisation_energy": 2.39, "electron_affinity": 0.82}, "gap": 1.56}, "one-shot HSE06": {"top": {"ionisation_energy": 3.12, "electron_affinity": 0.87}, "bottom": {"ionisation_energy": 3.1, "electron_affinity": 0.86}, "gap": 2.24}, "HSE06": {"top": {"ionisation_energy": 2.83, "electron_affinity": 0.84}, "bottom": {"ionisation_energy": 2.82, "electron_affinity": 0.83}, "gap": 1.99}}, "the_crystal's_edges": {"r²SCAN+rVV10": {"top": {"ionisation_energy": 2.19, "electron_affinity": -2.07}, "bottom": {"ionisation_energy": 2.17, "electron_affinity": -2.08}, "gap": 4.25}, "one-shot HSE06": {"top": {"ionisation_energy": 2.9, "electron_affinity": -2.56}, "bottom": {"ionisation_energy": 2.89, "electron_affinity": -2.58}, "gap": 5.46}, "HSE06": {"top": {"ionisation_energy": 2.62, "electron_affinity": -2.76}, "bottom": {"ionisation_energy": 2.61, "electron_affinity": -2.77}, "gap": 5.38}}}, "r²SCAN+rVV10_structure": {"about": "Coordinations are Hoppe's effective ones, with their weighted bond lengths. An anion's charge is Bader's, with its hydrogens'. A face's anions are those down to 1.2 Å under its outer layer of cations. As cut, each layer has cations at more than one height, and the spacings are between the layers' mean heights, not between single planes.", "space_group_within_0.05_A": "C2/m", "its_cut_leaves_two_like_faces": true, "the_crystal": {"coordination": 6.0, "bond_A": 2.45, "bader_charge_e": 2.08, "anions": ["2 O on 4 cations at 2.38 Å, -1.36 e", "1 O on 6 cations at 2.71 Å, -1.43 e"]}, "layers_of_cations_from_the_top": {"coordination": [4.7, 6.2, 6.2, 4.7], "bond_A": [2.358, 2.442, 2.442, 2.357], "bader_charge_e": [2.01, 2.08, 2.08, 2.01]}, "spacings_between_them_A": [2.904], "their_changes_from_the_crystal's_percent": [0.6, -2.2, 0.6], "each_face's_anions_and_any_foreign_ones_inside": {"top": ["1 O on 3 cations at 2.33 Å, -1.35 e", "2 O on 4 cations at 2.42 Å, -1.34 e"], "bottom": ["1 O on 3 cations at 2.33 Å, -1.35 e", "2 O on 4 cations at 2.42 Å, -1.34 e"]}, "cell_A": [[3.927, 0.0, 0.0], [1.964, 6.965, 0.0], [0.0, 0.0, 24.8]], "fractional_positions": {"La": "0.6911 0.5975 0.7184; 0.3787 0.2218 0.6395; 0.1009 0.7784 0.6038; 0.7724 0.4354 0.5133; 0.4936 0.9921 0.4867; 0.1652 0.6490 0.3962; 0.8872 0.2056 0.3605; 0.5749 0.8299 0.2816", "O": "0.8466 0.2864 0.6885; 0.2104 0.5588 0.6807; 0.5583 0.8636 0.6662; 0.2685 0.4432 0.5669; 0.9408 0.0993 0.5615; 0.6161 0.7481 0.5530; 0.6500 0.6794 0.4470; 0.3254 0.3281 0.4386; 0.9976 0.9843 0.4331; 0.7078 0.5637 0.3338; 0.0555 0.8686 0.3193; 0.4193 0.1410 0.3115"}}, "run_times": ["a crystal's r²SCAN+rVV10 relaxation in VASP, with steps from PET-MAD (5 atoms): 461 s on 8 vCPUs (AMD EPYC).", "a search of the faces with the learned potential PET-MAD, 3 runs (20 atoms): 57 to 102 s each on 16 vCPUs (AMD EPYC, Intel Xeon).", "a film's r²SCAN+rVV10 relaxation in VASP, with steps from PET-MAD (20 atoms): 1,092 s on 8 vCPUs (AMD EPYC).", "relaxations with the learned potential PET-MAD (20 atoms): 33 s on 8 vCPUs (AMD EPYC).", "a film's single points in VASP, in r²SCAN+rVV10, r²SCAN, PBEsol and the LDA, with Bader's charges by critic2 (20 atoms): 506 s on 8 vCPUs (AMD EPYC).", "a film's one-shot HSE06 single point in VASP, after one in r²SCAN+rVV10 (20 atoms): 313 s on 16 vCPUs (Intel Xeon).", "a film's HSE06 single point in VASP, after one in r²SCAN+rVV10 (20 atoms): 3,780 s on 16 vCPUs (Intel Xeon).", "a crystal's single points in VASP, in r²SCAN+rVV10, r²SCAN, PBEsol and the LDA, with Bader's charges by critic2, 2 runs (5 atoms): 186 to 218 s each on 8 vCPUs (AMD EPYC, Intel Xeon).", "a crystal's one-shot HSE06 single point in VASP, after one in r²SCAN+rVV10, 2 runs (5 atoms): 155 to 160 s each on 8 vCPUs (AMD EPYC, Intel Xeon).", "a crystal's HSE06 single point in VASP, after one in r²SCAN+rVV10, 2 runs (5 atoms): 1,092 to 1,448 s each on 16 vCPUs (AMD EPYC, Intel Xeon)."]}